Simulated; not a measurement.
{"formula": "K2CrO3(SO4)", "space_group": "P2_1/c", "property": "band gap", "method": {"name": "HSE06, without phonons or spin–orbit coupling, but for the values that name the coupling", "program": "dft", "known_error": "We have no test on chromates, and in our tests on 35 oxides of other early transition metals with wide gaps, HSE06 lay 1.0 eV above the measured edge of absorption on average."}, "notes": ["The chromate ion also absorbs light below this gap, by an excitation within the ion, so the gap is no edge of absorption.", "Coordinates of k are in the reciprocal axes of the conventional cell."], "structure": {"cell": {"a": 7.351, "b": 7.347, "c": 14.634, "beta": 118.11}, "sites": [["K", "4e", 0.0255, 0.1144, 0.1555], ["K", "4e", 0.4523, 0.7207, 0.639], ["Cr", "4e", 0.0972, 0.1656, 0.42], ["S", "4e", 0.4917, 0.7125, 0.8847], ["O", "4e", 0.0321, 0.7039, 0.5435], ["O", "4e", 0.0357, 0.0074, 0.6402], ["O", "4e", 0.163, 0.219, 0.847], ["O", "4e", 0.3289, 0.0886, 0.5318], ["O", "4e", 0.3641, 0.5818, 0.8055], ["O", "4e", 0.3893, 0.7021, 0.4376], ["O", "4e", 0.4084, 0.1571, 0.1525]], "relaxed_in": "r²SCAN", "starting_structure": "a calculated one from the Materials Project"}, "values": {"band_gap_eV": 4.03, "gap_type": "direct", "valence_top_at": "zone-boundary point k = (0.5, 0, 0)", "conduction_bottom_at": "zone-boundary point k = (0.5, 0, 0)", "least_direct_gap_eV": 4.03, "band_gap_with_spin_orbit_eV": 4.03}, "ground_state": {"method": "r²SCAN", "program": "dft", "energy_above_hull_meV_per_atom": 0, "band_gap_eV": 2.77, "magnetic_order": "none"}, "notes_on_the_results": {"notes": ["Spin–orbit coupling doesn't change the gap in r²SCAN on this structure, and so is taken not to change HSE06's."]}, "run_times": {"this_property": ["HSE06 single point with band energies (44 atoms, 18 k-points, bands at 6 k-points): 40 s on 32 vCPUs (AMD EPYC).", "r²SCAN+SOC single point with band energies (44 atoms, 18 k-points, with a search for the band edges over many further k-points): 36 s on 16 vCPUs (AMD EPYC).", "Together these used 31 vCPU-minutes.", "Of these, the runs added for a study of the band edges with spin–orbit coupling (methods run: r²SCAN+SOC) used 9.6 vCPU-minutes.", "A calculation may also rest on runs that weren't added for it."]}}